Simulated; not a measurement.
{"formula": "PuIrIn5", "space_group": "P4/mmm", "property": "relaxed structure and formation energy", "method": {"name": "r²SCAN", "program": "dft", "known_error": "On compounds of Pa to Cm in our tests, with or without rVV10, it missed over 50 measured formation enthalpies by 0.07 to 0.08 eV per atom and 147 volumes by 2.2% on average."}, "notes": ["A learned potential took the relaxation's first steps, and DFT finished it. No distortion of lower symmetry was looked for, except any that an order of spins or orbitals brings, so the crystal may be unstable against one.", "The values with spin–orbit coupling rest on a further run, with no atom moved and the spins started along c. All the others leave it out. With Pa to Cm we haven't tested the coupling's effect on the formation energy against measurement, and it can differ much between functionals and between programs.", "The hull is built from a list of measured and predicted phases of these elements, in the same method. Most of those were relaxed by a learned potential and then loosely by DFT, which in a few left the potential's cell as it was.", "In our tests the cohesive energies of 22 transition metals missed by 0.4 eV per atom on average, and a compound carries its elements' errors in proportion.", "In our tests the cohesive energies of Th to Cm missed by up to 1 eV per atom.", "The density takes Pu's mass number as 244.", "The states at the Fermi level are averaged over about 0.1 eV.", "A label such as In1 counts that element's sites, in the structure's order.", "Our list of phases has no other structure of this formula, so none was compared.", "A partly filled 5f shell has several states in r²SCAN, and a calculation can end in one that is up to 0.1 eV per atom above the lowest, with another gap and another ranking of the magnetic orders. In our tests, r²SCAN's volumes for metals with moments on plutonium ran from 6% too small to 10% too large.", "The moments on plutonium are the spins alone, without the orbital moment, which opposes the spin and is usually as large or larger. The real moments on plutonium, and their order, may be quite different, and in many such metals they vanish. With five 5f electrons plutonium's real moment is about 1 μB at most, and with six it is zero, so a larger spin here doesn't mean a larger real moment.", "Plutonium has no stable isotope, so this crystal is radioactive.", "DFT can miss strong correlation in the 5f bands of plutonium, so the real states at the Fermi level may be quite different.", "r²SCAN can give a metal moments that are too large, or that the real one lacks, and can choose the wrong order."], "caution": "Some of these results are doubtful; see the notes after them.", "values": {"formation_energy_eV_per_atom": -0.451, "energy_above_hull_meV_per_atom": 0, "cohesive_energy_eV_per_atom": 3.65, "band_gap_eV": 0.0, "states_at_fermi_level_per_eV_per_atom": 0.52, "unenhanced_sommerfeld_coefficient_mJ_per_K2_per_mol_of_atoms": 1.22, "density_g_per_cm3": 10.33, "volume_Å3_per_atom": 23.21, "magnetic_order": "antiferromagnetic", "kind_of_order_is_decided_in_this_method": true, "net_moment_μB_per_formula_unit": 0.0, "formation_energy_with_spin_orbit_eV_per_atom": -0.437, "band_gap_with_spin_orbit_eV": 0.0, "states_at_fermi_level_with_spin_orbit_per_eV_per_atom": 0.69, "dimensions_of_bonding": 3, "is_polar": false, "nearest_neighbours_Å": {"Ir–In": 2.76, "In–In": 2.97, "Pu–In": 3.25}, "neighbours": {"Pu": "12 In (8 at 3.25 and 4 at 3.29 Å)", "Ir": "8 In at 2.76 Å [cube]", "In1": "8 In at 3.25 Å and 4 Pu at 3.29 Å [cuboctahedron]", "In2": "2 Ir at 2.76 Å, 7 In (1 at 2.97, 2 at 3.25 and 4 at 3.29 Å) and 2 Pu at 3.25 Å"}, "shortest_distances_of_other_pairs_Å": {"Pu–Ir": 3.75}, "lowest_mixture_of_other_formulas": [{"formula": "Pu2IrIn8", "space_group": "P4/mmm", "share_of_atoms": 0.698, "formation_energy_eV_per_atom": -0.445, "structure_is_by_analogy": true}, {"formula": "IrIn3", "space_group": "Pnma", "share_of_atoms": 0.254, "formation_energy_eV_per_atom": -0.269, "structure_is_from": "the Materials Project"}, {"formula": "PuIrIn", "space_group": "P-62m", "share_of_atoms": 0.048, "formation_energy_eV_per_atom": -0.661, "structure_is_by_analogy": true}], "energy_above_that_mixture_meV_per_atom": -41}, "structure": {"cell": {"a": 4.656, "c": 7.494}, "sites": [["Pu", "1a", 0, 0, 0], ["Ir", "1b", 0, 0, 0.5], ["In", "1c", 0.5, 0.5, 0], ["In", "4i", 0, 0.5, 0.3018]], "relaxed_in": "r²SCAN", "before_relaxation": {"source": "a calculated one from the Alexandria database", "space_group": "P4/mmm", "cell": {"a": 4.685, "c": 7.519}, "sites": [["Pu", "1a", 0, 0, 0], ["Ir", "1b", 0, 0, 0.5], ["In", "1c", 0.5, 0.5, 0], ["In", "4i", 0, 0.5, 0.2998]]}}, "notes_on_the_results": {"notes": ["The formation energy is relative to distorted δ-Pu (not its usual form, antiferromagnetic in r²SCAN, unlike the real metal), fcc Ir and tetragonal In.", "The relaxed crystal is itself among the listed phases, one built by analogy with a form of CeIrIn₅.", "Spin–orbit coupling's change in the states at the Fermi level is so large that it may come from a sharp peak in the density of states, and is then unreliable."]}, "run_times": {"relaxation_and_ground_state": ["The learned potential PET-OMat, first guess at the structure, which DFT may not use (7 atoms): 7 s on 4 vCPUs (AMD EPYC).", "r²SCAN single point, 8 runs (spin-polarised): from 29 s (7 atoms, 75 k-points) to 2.4 min (7 atoms, 576 k-points) on 4 vCPUs (Intel Xeon), summing to 11 min.", "r²SCAN single point, 2 runs (14 atoms, spin-polarised): 31 s (128 k-points, light settings) and 35 s (288 k-points) on 16 vCPUs (Intel Xeon).", "r²SCAN relaxation, 3 runs (spin-polarised): from 77 s (7 atoms, 256 k-points, 5 steps) to 2.4 min (14 atoms, 288 k-points, 4 steps) on 16 vCPUs (Intel Xeon), summing to 5.5 min.", "r²SCAN single point with band energies (14 atoms, 288 k-points, bands at 88 k-points, spin-polarised): 90 s on 16 vCPUs (Intel Xeon).", "r²SCAN single point with density of states (14 atoms, 64 k-points, 512-point k-mesh for the density of states, spin-polarised): 17 s on 16 vCPUs (Intel Xeon).", "r²SCAN+SOC single point with density of states (14 atoms, 64 k-points, 512-point k-mesh for the density of states): 8.1 min on 16 vCPUs (Intel Xeon).", "Together these used 5.1 vCPU-hours."]}}